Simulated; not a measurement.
{"formula": "Sr3WO6", "space_group": "Cc", "property": "second-order optical susceptibility", "method": {"name": "r²SCAN perturbation theory to third order, for the electrons at low frequency with the ions held", "program": "The DFT code, with our own scripts for the figures over directions", "known_error": "In our tests on 17 crystals with gaps over 1.5 eV in r²SCAN, a main entry was typically 15% from the one measured with infrared light and at worst 3 times it, in NaNO₂, and small entries were far rougher."}, "notes": ["The response has local fields but no excitons, and keeps r²SCAN's own gap, which is about 3.5 eV on its k-mesh, though a mesh can miss the band edges.", "d is half of χ⁽²⁾, in Voigt's notation with x along a, y along b and z normal to both. Symmetry, and Kleinman's at low frequency, gives the entries that aren't listed, and all change sign in the inverted crystal.", "A powder's d is Kurtz and Perry's root mean square over orientations, which ignores phase matching. The largest d is a size, without its sign.", "Miller's ratio is the powder's d over the cube of the mean linear susceptibility.", "The values leave out spin–orbit coupling.", "The remaining notes are on the crystal's structure and ground state.", "In a wide-gap oxide of Ti, V, Nb, Ta, Mo or W, the gap in r²SCAN is typically 0 to 15% below the measured edge of absorption, by our tests."], "caution": "Some of these results are doubtful; see the notes after them.", "values": {"powder_d_pm_per_V": 0.5, "largest_d_with_pump_and_harmonic_polarised_alike_pm_per_V": 0.93, "light_polarised_for_that_d": "at θ = 85° from z and φ = 180° from x", "d_pm_per_V": {"d11": 0.92, "d32": -0.36, "d13": -0.28, "d12": 0.19, "d31": -0.12, "d33": 0.06}, "refractive_indices_for_light_polarised": {"along b": 1.98, "at θ = 50° from z and φ = 180° from x": 1.986, "at θ = 40° from z and φ = 0° from x": 1.995}, "miller_ratio_pm_per_V": 0.019}, "structure": {"cell": {"a": 10.074, "b": 17.693, "c": 10.182, "beta": 108.66}, "sites": [["Sr", "4a", 0, 0.0674, 0], ["Sr", "4a", 0.0606, 0.259, 0.8729], ["Sr", "4a", 0.0664, 0.1046, 0.3821], ["Sr", "4a", 0.1001, 0.4251, 0.4006], ["Sr", "4a", 0.3269, 0.4051, 0.124], ["Sr", "4a", 0.335, 0.2645, 0.6063], ["Sr", "4a", 0.3382, 0.0918, 0.1838], ["Sr", "4a", 0.4192, 0.223, 0.9697], ["Sr", "4a", 0.4344, 0.0756, 0.5438], ["W", "4a", 0.2027, 0.0846, 0.7504], ["W", "4a", 0.2052, 0.4179, 0.7557], ["W", "4a", 0.2107, 0.2542, 0.2606], ["O", "4a", 0.0429, 0.382, 0.6104], ["O", "4a", 0.049, 0.0235, 0.7591], ["O", "4a", 0.0768, 0.156, 0.6282], ["O", "4a", 0.0905, 0.4148, 0.8762], ["O", "4a", 0.0923, 0.1701, 0.1723], ["O", "4a", 0.1028, 0.3165, 0.1215], ["O", "4a", 0.1184, 0.2708, 0.393], ["O", "4a", 0.1503, 0.4805, 0.1982], ["O", "4a", 0.2006, 0.137, 0.9156], ["O", "4a", 0.2052, 0.0276, 0.5826], ["O", "4a", 0.2728, 0.316, 0.8165], ["O", "4a", 0.3098, 0.4119, 0.6287], ["O", "4a", 0.3197, 0.1755, 0.3923], ["O", "4a", 0.3421, 0.333, 0.3598], ["O", "4a", 0.3403, 0.0122, 0.8515], ["O", "4a", 0.3435, 0.2375, 0.1661], ["O", "4a", 0.3542, 0.4579, 0.9083], ["O", "4a", 0.3646, 0.1434, 0.7425]], "relaxed_in": "r²SCAN", "starting_structure": "a calculated one from the Materials Project"}, "ground_state": {"method": "r²SCAN", "program": "dft", "energy_above_hull_meV_per_atom": 0, "magnetic_order": "none"}, "notes_on_the_results": {"notes": ["A vibration at Γ is imaginary, at 23i cm⁻¹, so in r²SCAN the crystal would distort, unless zero-point motion or heat holds it. The values are for the structure as it stands."]}, "run_times": {"this_property": ["r²SCAN DFPT Raman tensors and χ⁽²⁾ with their ground state (60 atoms, 2×2×2 k-mesh, further k-points of its own for the field's response): 8.7 min on 16 vCPUs (AMD EPYC)."]}}